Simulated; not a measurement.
{"formula": "Li3HSe", "space_group": "Pm-3m", "property": "refractive index and optical absorption", "method": {"name": "r²SCAN by independent particles, moved to HSE06's gap, without excitons, local fields, phonons or spin–orbit coupling", "program": "our DFT code", "known_error": "In our tests on 54 crystals with direct gaps over 1.2 eV, it missed the refractive index measured below the gap by 3% on average, while Abbe numbers were about a quarter too high, and absorption near the edge was often only half the measured."}, "notes": ["The remaining notes are on the crystal's structure and ground state.", "The gap in r²SCAN is typically 20 to 30% too narrow, by our tests."], "values": {"refractive_index_at_long_wavelengths": 2.2, "electronic_permittivity": 4.84, "refractive_index_at_589_nm": 2.29, "abbe_number": 19, "onset_of_direct_absorption_at_1_per_μm_eV": 4.99, "onset_above_band_gap_eV": 0.57, "onset_of_direct_absorption_at_10_per_μm_eV": 5.14, "direct_absorption_at_589_nm_per_μm": 0, "efficiency_of_an_ideal_solar_cell_0.5_μm_thick_by_direct_absorption_percent": 0.0}, "structure": {"cell": {"a": 3.935}, "sites": [["Li", "3c", 0, 0.5, 0.5], ["H", "1b", 0.5, 0.5, 0.5], ["Se", "1a", 0, 0, 0]], "relaxed_in": "r²SCAN", "starting_structure": "a calculated one from the Alexandria database"}, "ground_state": {"method": "r²SCAN", "program": "our DFT code", "energy_above_hull_meV_per_atom": 34, "magnetic_order": "none"}, "repeats": [{"of": "an absorption spectrum", "report": ["Optical spectrum by independent particles, in VASP with r²SCAN, on the structure that r²SCAN relaxed in our DFT code, without excitons, local fields, phonons or spin–orbit coupling. It takes from our DFT code what the highest bands add to ε₁. VASP's own direct gap at our DFT code's k-point is 4.72 eV, against 4.74 in our DFT code. VASP's spectrum is moved to the first run's gaps in HSE06, which weren't repeated here.", "It gives: Kane energy of the transition across the least direct gap, 8.64 eV; photon energy at which absorption reaches 1 per μm, 5.00 eV; height of the onset of absorption above the band gap, 0.58 eV; absorption coefficient at 589 nm, 0.00 per μm; spread of the onset of absorption between polarisations, 0.00 eV; refractive index at 589 nm, 2.29; birefringence at 589 nm, 0.000; electronic permittivity by independent particles, 4.83; Abbe number, 18.9; long-wave birefringence by independent particles, 0.000; limiting solar efficiency of a film 500 nm thick, 0.0%."]}], "notes_on_the_results": {"notes": ["Every transition is moved up by 0.25 eV, which makes the least direct gap 4.99 eV, as in HSE06. The band gap in HSE06 is 4.42 eV, and without phonons nothing is absorbed between the two.", "The transition across r²SCAN's least direct gap, at X, is allowed: its Kane energy 2|p|²/m is 8.66 eV, as a mean over polarisations. That is summed over the 2 transitions within about 0.03 eV of the lowest. Another strong transition lies only 0.13 eV higher, and isn't counted.", "Up to 12 eV, the mean ε₂, smoothed by 0.1 eV, has peaks of 19 at 5.4 eV and 12 at 7.8 eV.", "The onsets share the error of HSE06's gap. In our tests on crystals other than halides to which it gave 4 to 6 eV, HSE06 missed 14 measured band gaps by 0.4 eV on average, nearly always too narrow, and 28 edges of absorption by as much, either way."]}, "run_times": {"this_property": ["Our DFT code, HSE06 single point with band energies (5 atoms, 5×5×5 k-mesh, bands at 4 k-points): 6 s on 16 vCPUs (Intel Xeon).", "Our DFT code, r²SCAN single point with independent-particle optics (5 atoms, 256 k-points, 28 bands, k·p interpolation between the k-points): 17 s on 4 vCPUs (Intel Xeon).", "Our DFT code, r²SCAN single point with independent-particle optics (5 atoms, 256 k-points, 1 k-point for the optics, 10 empty bands): 4 s on 4 vCPUs (Intel Xeon).", "Together these used 3.0 vCPU-minutes."]}}